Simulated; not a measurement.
{"formula": "BaBPO5", "space_group": "P3_221", "property": "surface energy and band edges", "of": {"face": "(1 1 -2 0)", "terminations": ["2 B, with 2 O at 0.19 Å beneath it as cut", "2 O, with 2 O at 0.78 Å and 2 O at 0.90 Å beneath it as cut"]}, "method": {"name": "r²SCAN on a slab", "program": "dft"}, "notes": ["The cut breaks 11.6 Ba–O (2.68 to 2.92 Å) and 2.3 B–O (1.52 Å) bonds per nm², for the two new faces together.", "The slab's two sides differ, so its energy and stress are their means, and any pair of numbers is in the order of the terminations.", "The slab is bare and stoichiometric. A learned potential (PET-OMat) chose its cut.", "The remaining notes are on the crystal's structure and ground state.", "The gap in r²SCAN is typically 20 to 30% too narrow, by our tests."], "caution": "Some of these results are doubtful; see the notes after them.", "values": {"mean_surface_energy_J_per_m2": null, "ionisation_energy_eV": null, "electron_affinity_eV": null}, "structure": {"cell": {"a": 7.136, "c": 6.996}, "sites": [["Ba", "3a", 0.3939, 0, "2/3"], ["B", "3a", 0.9069, 0, "2/3"], ["P", "3b", 0.3891, 0, "1/6"], ["O", "3b", 0.9596, 0, "1/6"], ["O", "6c", 0.1391, 0.3216, 0.9633], ["O", "6c", 0.1433, 0.5702, 0.7006]], "relaxed_in": "r²SCAN", "starting_structure": "a measured one from the Crystallography Open Database", "slab": {"atoms": 120, "thickness_A": 17.8, "surface_cell": {"a": 7.0, "b": 12.36, "gamma": 90.0}}}, "ground_state": {"method": "r²SCAN", "program": "dft", "energy_above_hull_meV_per_atom": 0, "magnetic_order": "none"}, "notes_on_the_results": {"notes": ["As cut, the slab has an electric field inside, from a polar cut or from charge that passes between its sides, and it wasn't relaxed. Another termination of this face needn't have one. Such a field tilts a slab's levels, and makes its energy depend on its thickness. So its figures are unreliable, and none is given as a value."], "on_the_method": {"known_error": "None applies, since it gives no value."}}, "run_times": {"this_property": ["The learned potential PET-OMat, first guess at the structure, which DFT may not use (24 atoms): 15 s on 4 vCPUs (AMD EPYC).", "The learned potential PET-OMat, screening and relaxations of candidate slabs, 3 runs (at most 128 atoms): from 2.5 min (1 face) to 11 min (12 faces) on 16 vCPUs (AMD EPYC), summing to 17 min.", "r²SCAN relaxation in a fixed cell, 6 runs (cell with vacuum): from 37 s (48 atoms, 9 k-points, 7 steps) to 2.6 min (192 atoms, 3 k-points, 6 steps) on 16 vCPUs (AMD EPYC), summing to 7.9 min.", "r²SCAN single point, 13 runs: from 17 s (72 atoms, 6 k-points, cell with vacuum) to 3.6 min (192 atoms, 6 k-points, cell with vacuum) on 16 vCPUs (AMD EPYC), summing to 18 min.", "r²SCAN single point, 4 runs: from 25 s (24 atoms, 36 k-points) to 40 s (24 atoms, 66 k-points) on 4 vCPUs (AMD EPYC), summing to 2.3 min.", "r²SCAN single point with band energies, 3 runs (cell with vacuum): from 2.6 min (120 atoms, 6 k-points, bands at 17 k-points) to 9.3 min (192 atoms, 6 k-points, bands at 11 k-points) on 16 vCPUs, summing to 15 min.", "r²SCAN single point with band energies, 2 runs (24 atoms, bands at 1 k-point): 12 s (18 k-points) and 13 s (3×3×3 k-mesh) on 4 vCPUs (AMD EPYC).", "HSE06 single point (24 atoms, 18 k-points): 18 s on 16 vCPUs (AMD EPYC).", "HSE06 single point, 2 runs (cell with vacuum): 8.4 min (72 atoms, 2 k-points) and 8.7 min (48 atoms, 4 k-points) on 16 vCPUs (AMD EPYC).", "HSE06 single point (120 atoms, 2 k-points, cell with vacuum): 32 min on 32 vCPUs (Intel Xeon).", "Together these used 37 vCPU-hours.", "These runs were for 4 cuts of its faces together."]}}